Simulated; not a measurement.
{"formula": "Na4HgP2", "space_group": "R-3m", "property": "point defect", "of": {"defect": "Hg on P's site"}, "method": {"name": "HSE06 supercell at one k-point, with the atoms held where r²SCAN+rVV10 left them after a search in PBEsol, and corrected for its size", "program": "VASP 6.6.1, with our DFT code for the band gap and the permittivities, our DFT code for the step to the valence-band top, and pydefect 0.10.1 for the correction", "known_error": "This sort of defect wasn't checked systematically, but donors' levels deeper than 0.1 eV were 0.3 eV from measured ones on average, and anion vacancies' 0.5 eV. Any check of this hybrid's levels against measurement, here or in the notes, used r²SCAN's step from the supercell's highest filled level to the valence-band top. None was repeated with the hybrid's own step, which is used here. That step is calculated in our DFT code, and is taken to be the same in VASP."}, "notes": ["Charges from +3 to −3 were calculated, in a supercell of 56 atoms whose images lie 9.9 Å apart. There, at one mean-value k-point, away from Γ, VASP relaxed 24 defect structures with PBEsol, and then, with r²SCAN+rVV10, the best at each charge that the defect held. A relaxation stops, often at its first step in the second functional, once it is predicted to gain under 4 meV more in the first or 8 meV in the second, and that gain is counted. One that runs out of steps may have up to 50 meV left. The size correction (after Kumagai and Oba) uses a static permittivity of 6.9 to 11.9 by axis.", "Each charge's spin was chosen at a k-point that splits degenerate levels, and in PBEsol unless another came close there, so a higher one may be the true one. Only the nearest neighbours are listed, so longer bonds may be left out.", "The remaining notes are on the crystal's structure and ground state.", "Without spin–orbit coupling, a narrow gap in r²SCAN+rVV10 of a compound of Sb, Te, Hg or Tl can be too wide as well as too narrow."], "caution": "Some of these results are doubtful; see the notes after them.", "values": {"host_band_gap_eV": 1.58, "stable_charges": [1, 0, -1], "further_charges_may_be_stable": true, "transition_levels": [{"charges": "+1/0", "above_valence_band_eV": 0.92, "below_conduction_band_eV": 0.67}, {"charges": "0/-1", "above_valence_band_eV": 1.54, "below_conduction_band_eV": 0.04}]}, "structure": {"cell": {"a": 4.949, "c": 25.442}, "sites": [["Na", "6c", 0, 0, 0.2066], ["Na", "6c", 0, 0, 0.4019], ["Hg", "3a", 0, 0, 0], ["P", "6c", 0, 0, 0.0937]], "relaxed_in": "r²SCAN+rVV10", "starting_structure": "a measured one from the Crystallography Open Database"}, "ground_state": {"method": "r²SCAN+rVV10", "program": "our DFT code", "energy_above_hull_meV_per_atom": 0, "magnetic_order": "none"}, "notes_on_the_results": {"notes": ["VASP then ran HSE06 on five of the defect's structures and on the perfect cell, with the atoms held. Those are the states that were stable in r²SCAN or might become so, and the hybrid hasn't tested any other charge. The valence-band top is the perfect cell's highest level, moved by HSE06's own step from its k-point to the true top, and the gap of 1.6 eV is HSE06's by our DFT code. These values leave out spin–orbit coupling, which narrows the ground state's gap by 0.06 eV. The step from the perfect cell's highest filled level to the valence-band top is 0.16 eV, by two HSE06 runs in our DFT code on r²SCAN+rVV10's structures: the perfect supercell at its one k-point, and the crystal's own cell on a k-mesh. Having only one k-point shifts that level, usually downwards through the exact exchange, and counting the step from it cancels that error.", "As the Fermi level rises through the gap, the defect's charge goes from +1 to 0, then −1. (+1/0) lies 0.92 eV above the valence-band top and 0.67 eV below the conduction-band bottom. (0/−1) lies 1.54 eV above the valence-band top and 0.04 eV below the conduction-band bottom.", "Counting from the valence-band top, the study from r²SCAN+rVV10's energies, in the same gap, has (+1/0) at 0.70 eV. That study's energy at a charge of 0 isn't plain r²SCAN's, whose self-interaction tends to spread a carrier. The trapped electron's energy is taken from its orbital, as calculated in the same structure without that carrier. Not all of that study's levels are settled.", "At a charge of −1, with two unpaired electrons and 62% of the atoms' spin on two Hg and two P, it has 1 Hg at 2.73 Å and 7 Na at 2.89 to 3.08 Å, where P had 1 Hg at 2.38 Å and 7 Na at 2.87 to 2.98 Å. At a charge of 0, with one unpaired electron and 33% of the atoms' spin on one Hg, it has 1 Hg at 2.80 Å and 7 Na at 2.92 to 3.16 Å, where P had 1 Hg at 2.38 Å and 7 Na at 2.87 to 2.98 Å. At a charge of +1, it has 1 Hg at 2.90 Å and 7 Na at 2.96 to 3.36 Å, where P had 1 Hg at 2.38 Å and 7 Na at 2.87 to 2.98 Å, and lies 0.4 Å off the site.", "With self-interaction taken out, the study in r²SCAN traps an electron 0.88 eV from the conduction-band bottom, at a charge of 0. Methods can differ by half an eV or more on such a carrier, even on one structure.", "No starting structure put a second electron into the first one's distortion, so a state with two may lie lower than any here, which would deepen its level or add one.", "The level (0/−1) lies so near the conduction-band bottom that the charge −1 may not be stable."]}, "run_times": {"this_property": ["Our DFT code, r²SCAN single point, 2 runs (7 atoms): 5 s (50 k-points) and 8 s (256 k-points) on 4 vCPUs (AMD EPYC).", "Our DFT code, r²SCAN single point with band energies, 4 runs (7 atoms, 50 k-points): from 6 s (bands at 19 k-points) to 8 s (bands at 56 k-points) on 4 vCPUs (AMD EPYC), summing to 28 s.", "Our DFT code, HSE06 single point with band energies (7 atoms, 108 k-points, bands at 3 k-points): 36 s on 16 vCPUs (Intel Xeon).", "Our DFT code, r²SCAN single point with band energies (7 atoms, 108 k-points, bands at 4 k-points): 7 s on 4 vCPUs (Intel Xeon).", "Our DFT code, r²SCAN DFPT Γ-point phonons, permittivity and Born charges with their ground state (7 atoms, 108 k-points, further k-points of its own for the field's response): 50 s on 16 vCPUs (Intel Xeon).", "pydefect, finite-size charge corrections, 35 runs: 2 to 4 s each on 4 vCPUs, summing to 82 s.", "Our DFT code, HSE06 single point of the perfect supercell for the step to the valence-band top (56 atoms, 1 k-point): 33 s on 16 vCPUs (Intel Xeon).", "Our DFT code, HSE06 single point with band edges for the step to the valence-band top (7 atoms, 108 k-points): 53 s on 16 vCPUs (Intel Xeon).", "Its runs, timed or not, include those on the perfect crystal, and the semilocal search for the defect's structures."]}}